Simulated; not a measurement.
{"formula": "Sc4C2PS", "space_group": "P-6m2", "property": "Bader charges", "method": {"name": "r²SCAN, with Bader's analysis of the density", "program": "our DFT code", "known_error": "In our tests on over 100 crystals, our DFT code's and VASP's mean charges of an element differed by 0.01 e in the median, and by about 0.3 e at most, in perchlorates, where our DFT code's match a calculation with all the electrons."}, "notes": ["A Bader charge is not an oxidation state: in a salt it's usually smaller, and in an alloy it also counts how the atoms share the space.", "Our own script averages the atoms' charges, and gives any maximum of the density on a bond between two like atoms of a non-metal or metalloid to those atoms.", "Electrons between the atoms, as in an electride, count as an atom's unless the density has a maximum there."], "values": {"mean_charges_e": {"Sc": 1.74, "C": -2.14, "P": -1.33, "S": -1.38}, "mean_basin_volumes_Å3": {"Sc": 9.8, "C": 17.9, "P": 25.5, "S": 23.2}}, "structure": {"cell": {"a": 3.412, "c": 12.285}, "sites": [["Sc", "2g", 0, 0, 0.3562], ["Sc", "2h", "1/3", "2/3", 0.1551], ["C", "2i", "2/3", "1/3", 0.2562], ["P", "1a", 0, 0, 0], ["S", "1d", "1/3", "2/3", 0.5]], "relaxed_in": "r²SCAN", "starting_structure": "a calculated one from the Open Quantum Materials Database"}, "ground_state": {"method": "r²SCAN", "program": "our DFT code", "energy_above_hull_meV_per_atom": 97, "magnetic_order": "none"}, "run_times": {"this_property": ["Our DFT code, r²SCAN single point with Bader charges (8 atoms, 900 k-points): 15 s on 4 vCPUs (AMD EPYC)."]}}